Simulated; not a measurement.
{"formula": "SiC", "space_group": "P3m1", "property": "spin–orbit splittings at the band edges", "method": {"name": "r²SCAN with spin–orbit coupling", "program": "our DFT code", "known_error": "In our tests on 11 semiconductors with no atom heavier than tellurium, r²SCAN's split-off energies were typically 5% under the measured ones (in Carrier and Wei, arXiv:cond-mat/0403409), while its gaps are usually too narrow, and its spin splittings have had only one test against measurement (Sakano et al., arXiv:1205.3005)."}, "notes": ["The bands, and so the gap, were made self-consistent with spin–orbit coupling, with no atom moved.", "The remaining notes are on the crystal's structure and ground state.", "The gap in r²SCAN is typically 20 to 30% too narrow, by our tests."], "caution": "The crystal's structure or ground state is in some doubt; see the notes after the results.", "values": {"r²SCAN_gap_without_the_coupling_eV": 1.97, "r²SCAN_gap_with_the_coupling_eV": 1.97, "valence_top_at": "Γ", "conduction_bottom_at": "L", "valence_spin_splitting_meV": 0, "valence_spin_splitting_coefficient_α_eV_Å": "under 0.05", "conduction_spin_splitting_meV": 0, "conduction_spin_splitting_coefficient_α_eV_Å": "under 0.05"}, "measured": ["Measured on SiC (4H, P63mc): band gap 3.2 eV (scanning tunnelling spectroscopy).", "Measured on SiC (3C): band gap 2.3 eV (indirect; same value listed for 0 K and room temperature).", "Measured on SiC (α (hexagonal), P63mc): band gap 3.1 eV."], "structure": {"cell": {"a": 3.079, "c": 52.865}, "sites": [["Si", "1a", 0, 0, 0], ["Si", "1a", 0, 0, 0.0953], ["Si", "1a", 0, 0, 0.238], ["Si", "1a", 0, 0, 0.4285], ["Si", "1a", 0, 0, 0.5238], ["Si", "1a", 0, 0, 0.7142], ["Si", "1a", 0, 0, 0.8095], ["Si", "1b", "1/3", "2/3", 0.0477], ["Si", "1b", "1/3", "2/3", 0.1905], ["Si", "1b", "1/3", "2/3", 0.3333], ["Si", "1b", "1/3", "2/3", 0.4761], ["Si", "1b", "1/3", "2/3", 0.619], ["Si", "1b", "1/3", "2/3", 0.7619], ["Si", "1b", "1/3", "2/3", 0.9048], ["Si", "1c", "2/3", "1/3", 0.1429], ["Si", "1c", "2/3", "1/3", 0.2856], ["Si", "1c", "2/3", "1/3", 0.3809], ["Si", "1c", "2/3", "1/3", 0.5714], ["Si", "1c", "2/3", "1/3", 0.6667], ["Si", "1c", "2/3", "1/3", 0.8571], ["Si", "1c", "2/3", "1/3", 0.9524], ["C", "1a", 0, 0, 0.0357], ["C", "1a", 0, 0, 0.131], ["C", "1a", 0, 0, 0.2738], ["C", "1a", 0, 0, 0.4642], ["C", "1a", 0, 0, 0.5595], ["C", "1a", 0, 0, 0.7499], ["C", "1a", 0, 0, 0.8453], ["C", "1b", "1/3", "2/3", 0.0835], ["C", "1b", "1/3", "2/3", 0.2262], ["C", "1b", "1/3", "2/3", 0.3691], ["C", "1b", "1/3", "2/3", 0.512], ["C", "1b", "1/3", "2/3", 0.6548], ["C", "1b", "1/3", "2/3", 0.7977], ["C", "1b", "1/3", "2/3", 0.9406], ["C", "1c", "2/3", "1/3", 0.1786], ["C", "1c", "2/3", "1/3", 0.3213], ["C", "1c", "2/3", "1/3", 0.4166], ["C", "1c", "2/3", "1/3", 0.6071], ["C", "1c", "2/3", "1/3", 0.7024], ["C", "1c", "2/3", "1/3", 0.8928], ["C", "1c", "2/3", "1/3", 0.9881]], "relaxed_in": "r²SCAN", "starting_structure": "a calculated one from the Materials Project"}, "ground_state": {"method": "r²SCAN", "program": "our DFT code", "energy_above_hull_meV_per_atom": 0, "magnetic_order": "none"}, "notes_on_the_results": {"notes": ["Without the coupling, neither edge is a threefold level that lies clear of the other bands, so no split-off energy is given.", "Spins at the valence edge: the band's two branches lie within 1 meV of each other. Near Γ they have no splitting that is linear in k, or one with a coefficient under 0.05 eV Å.", "Spins at the conduction edge: the band's two branches lie within 1 meV of each other. Near L they have no splitting that is linear in k, or one with a coefficient under 0.05 eV Å.", "The remaining notes are on the crystal's structure and ground state.", "Another structure of this formula is level with the crystal within the error of its estimate. The estimate rests on a stored DFT result in VASP's r²SCAN, shifted by a fit to the scale of our DFT code's r²SCAN. Only the shift depends on a structure that a learned potential relaxed."]}, "run_times": {"this_property": ["Our DFT code, r²SCAN+SOC single point with band energies (42 atoms, 64 k-points, with a search for the band edges over many further k-points): 75 s on 16 vCPUs (AMD EPYC)."]}}